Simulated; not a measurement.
{"formula": "Sc2NS", "space_group": "P6_3/mmc", "property": "band gap", "method": {"name": "HSE06, without phonons or spin–orbit coupling", "program": "dft", "known_error": "In our tests HSE06 closed several narrow gaps, of up to 0.3 eV, and an optical one of 0.75 eV. A zero can also be false where the real crystal has a lower symmetry."}, "notes": ["The calculation keeps the crystal's symmetry, so it could miss a gap that needs orbitals or charges to order, or atoms to pair."], "values": {"band_gap_eV": 0.0}, "structure": {"cell": {"a": 3.361, "c": 11.735}, "sites": [["Sc", "4f", "1/3", "2/3", 0.6011], ["N", "2a", 0, 0, 0], ["S", "2c", "1/3", "2/3", 0.25]], "relaxed_in": "r²SCAN", "starting_structure": "a calculated one, made by putting other elements into a structure from the Materials Project or the Crystallography Open Database and relaxing it with the learned potential PET-OMat"}, "ground_state": {"method": "r²SCAN", "program": "dft", "energy_above_hull_meV_per_atom": 36, "band_gap_eV": 0.0, "magnetic_order": "none"}, "run_times": {"this_property": ["HSE06 single point with band energies (8 atoms, 192 k-points, bands at 7 k-points): 19 s on 16 vCPUs (AMD EPYC)."]}}